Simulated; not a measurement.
{"material": "amorphous SiO₂/largely crystalline HfO₂ with an oxide layer of 50% Nb and 50% Ta", "family": "dipole layers between amorphous silica and largely crystalline hafnia", "design": {"dopant": "Nb", "codopant": "Ta", "share": 50}, "added_cations_1e14_per_cm2": {"Nb": 3.63, "Ta": 3.63}, "method": "Learned potentials made this structure. NEP89 quenched the two films, and PET-MAD relaxed them, and then, with every mass set to 25 u, melted the middle of the stack at 5000 K, held it at 3200 K for 4.5 ps, cooled it to 1400 K in 9 ps and then to 100 K, and relaxed it. r²SCAN at 500 eV (PAW, Γ point, dipole correction) then relaxed it for up to 12 steps, towards 0.12 eV/Å. Atoms tagged 0 stayed where the potentials put them, and those tagged 2 moved as one body. The undoped stacks' and crystalline oxides' values were calculated beforehand in the DFT code, with the same PAW files. A threshold shift is the vacuum step of a blank, which is the same stack with a layer of HfO₂, less this stack's.", "check_against_measurements": "This method missed its check: for six elements, differences between mean shifts were 0.32 V off, where 0.25 was allowed and predicting no change gives 0.44. That supports a large change's direction, and not its size. The other quantities are unchecked. No measured shift was compared for Nb.", "limits": "There is no silicon channel, gate metal or fixed charge, and the layer was put at the interface by hand. The potentials have no explicit long-range electrostatics. PET-MAD's energies favour large dipoles more than r²SCAN's do, so it probably exaggerates differences between layers. The slab's free faces can set its gap. The melt's height is fixed by an assumed volume for each oxide, which the added thickness mostly repeats.", "note": "This is one small glass. Its step scatters from glass to glass by 0.6 to 1.2 V, depending on the layer, so only the mean of many is a prediction. A state's shares are as the DFT code divides it among the atoms, and another division would give other shares.", "zero_of_the_shifts": "The blank only adds HfO₂ to HfO₂, which should shift nothing, yet its vacuum step lies 0.26 ± 0.05 V from that of the stack with no layer, for an unknown cause. So the zero of these shifts is unsure by about that much, and those from the blank were mostly more negative than the measured ones. This layer's mean shift is negative from the blank and positive from the stack with no layer, so the calculation doesn't show which way it moves a threshold.", "threshold_shift_of_all_cells_V": {"mean": -0.201, "standard_error": 0.067, "cells": 128, "mean_from_the_stack_with_no_layer": 0.063}, "r2SCAN": {"vacuum_step_hafnia_less_silica_eV": -1.33, "slab_gap_eV": 3.372, "highest_filled_state_shares": {"O": 0.96, "Si": 0.01, "Hf": 0.0, "Ta": 0.01, "Nb": 0.01}, "lowest_empty_state_shares": {"O": 0.3, "Si": 0.0, "Hf": 0.03, "Ta": 0.03, "Nb": 0.64}, "threshold_shift_V": 0.783, "largest_force_left_eV_per_angstrom": 0.105, "dopants": {"Nb": {"effective_coordination_number": 4.36, "oxygen_bond_angstrom": 1.899, "share_of_its_oxygens_on_Si": 0.17, "share_of_its_oxygens_on_Hf": 0.33}, "Ta": {"effective_coordination_number": 4.52, "oxygen_bond_angstrom": 1.909, "share_of_its_oxygens_on_Si": 0.16, "share_of_its_oxygens_on_Hf": 0.37}}, "Si_O_Si_bridges": 45, "oxygens_on_one_Si": 6, "O_O_bonds": 0}, "structure_from_the_learned_potentials": {"cell_angstrom": [10.5, 10.5, 30.0], "elements": "O O Si Si O O O O O Si O O O Si Si Si O O Si O Si O O Si O Si O Si O O O O O O O Si Si O Si O Si Si Si O O O Si Si O Si O O O O Si O O Si O O O O O O Si O O O O O Si O Hf O O O O Hf Hf Hf O O O O O Hf O Hf O Hf O O O O Hf Hf O O Hf O O O Hf Hf Hf O O O O Hf O O Hf O O Hf Hf O O O O O O O O Hf O Hf O O O O Hf O O O Hf Hf O Hf O O Hf O Ta Nb Nb O O O O O Ta O O Nb Nb O O Ta O O O O Ta O O O O O O O", "tags": "0101110001010011111010110011101101100000001000010100000110111011010100112212122211112121211122221212111212221122211211221221111211121221222112121111111111111111111111111111", "positions_angstrom": [[4.548, 9.423, 6.333], [9.826, 3.416, 9.447], [1.286, 8.733, 8.942], [0.718, 2.614, 9.77], [8.852, 5.297, 19.1], [3.372, 0.366, 10.113], [8.358, 1.677, 8.503], [8.595, 7.397, 7.797], [8.01, 4.345, 7.608], [4.12, 6.36, 10.286], [7.079, 8.586, 5.844], [0.979, 1.539, 10.964], [4.397, 6.359, 8.72], [4.321, 5.8, 7.224], [5.685, 7.911, 12.294], [2.121, 0.53, 14.029], [8.972, 8.632, 10.15], [8.105, 4.912, 12.48], [9.278, 5.774, 11.718], [0.946, 1.65, 8.485], [9.365, 7.331, 9.236], [2.76, 8.645, 8.255], [5.921, 1.246, 9.726], [4.376, 3.925, 11.868], [8.089, 6.135, 5.617], [7.242, 4.876, 6.264], [6.048, 6.515, 13.117], [4.336, 1.601, 9.782], [7.037, 8.655, 11.864], [6.336, 0.711, 5.361], [4.812, 7.642, 10.962], [2.542, 6.264, 10.692], [6.229, 2.314, 7.401], [10.248, 8.908, 15.134], [2.869, 4.339, 12.38], [0.662, 1.818, 6.875], [0.393, 9.435, 6.268], [3.767, 2.085, 8.335], [6.037, 2.273, 5.803], [2.039, 2.406, 6.299], [8.977, 3.139, 8.072], [6.831, 1.205, 8.401], [2.03, 0.274, 11.01], [0.237, 0.528, 5.968], [6.647, 10.227, 7.78], [4.456, 2.57, 5.662], [3.451, 2.866, 6.918], [8.64, 8.619, 11.746], [1.895, 8.942, 5.826], [1.797, 4.93, 11.276], [9.952, 2.892, 6.79], [6.951, 3.549, 5.292], [3.434, 4.455, 7.2], [9.718, 8.455, 5.674], [8.378, 7.651, 6.209], [4.213, 2.548, 11.072], [1.733, 3.848, 10.054], [3.227, 8.516, 6.681], [9.251, 9.846, 12.594], [0.293, 5.163, 11.861], [2.186, 9.683, 14.901], [3.613, 6.975, 6.353], [5.574, 3.896, 12.955], [4.877, 5.034, 10.803], [6.135, 9.835, 6.283], [8.931, 6.024, 10.128], [0.512, 7.299, 9.119], [9.266, 7.256, 12.393], [0.296, 9.447, 7.881], [5.799, 5.492, 6.658], [6.701, 5.024, 13.343], [1.319, 9.454, 10.388], [1.455, 0.16, 23.179], [5.29, 8.915, 22.7], [1.172, 7.106, 20.979], [0.087, 0.164, 24.652], [3.887, 7.161, 20.816], [9.292, 1.91, 24.279], [1.454, 7.161, 23.178], [9.292, 8.909, 24.282], [6.602, 1.824, 19.267], [1.214, 3.774, 20.859], [6.407, 0.065, 21.067], [2.153, 7.765, 17.25], [5.335, 7.164, 24.658], [7.72, 7.17, 19.281], [8.147, 0.16, 24.707], [4.986, 5.453, 20.543], [2.567, 1.91, 22.895], [10.246, 5.413, 20.613], [3.836, 2.135, 18.818], [10.245, 1.013, 16.276], [0.088, 7.163, 24.652], [8.147, 3.661, 24.706], [4.04, 8.909, 24.283], [6.704, 7.161, 23.184], [8.466, 6.8, 17.234], [0.04, 5.416, 22.694], [2.473, 0.084, 19.27], [7.815, 1.911, 22.895], [3.643, 8.909, 19.075], [4.781, 9.447, 16.25], [7.66, 3.611, 19.359], [1.455, 3.661, 23.178], [5.016, 8.894, 20.59], [8.146, 7.16, 24.708], [5.336, 0.162, 24.656], [7.816, 5.412, 22.894], [8.884, 8.853, 19.09], [5.082, 1.935, 20.575], [7.818, 8.91, 22.896], [5.336, 3.662, 24.658], [4.039, 5.41, 24.284], [0.775, 5.744, 18.715], [3.407, 5.458, 19.034], [4.04, 1.909, 24.284], [7.611, 10.484, 19.352], [6.434, 7.064, 20.986], [0.04, 8.915, 22.695], [5.289, 5.415, 22.7], [0.422, 6.404, 15.732], [0.087, 3.662, 24.65], [2.894, 3.661, 24.706], [7.313, 3.656, 17.365], [1.147, 1.837, 19.075], [10.304, 1.916, 20.628], [6.412, 3.752, 21.004], [6.704, 0.16, 23.184], [9.141, 0.26, 20.701], [9.155, 3.603, 20.892], [9.128, 7.127, 20.814], [2.895, 0.16, 24.706], [2.414, 7.286, 19.284], [0.04, 1.915, 22.693], [2.568, 8.911, 22.892], [1.186, 0.226, 21.064], [9.291, 5.41, 24.28], [6.703, 3.661, 23.184], [5.288, 1.916, 22.7], [2.549, 3.669, 19.26], [1.126, 9.024, 19.183], [2.894, 7.16, 24.705], [10.257, 8.934, 20.599], [2.567, 5.411, 22.893], [3.578, 1.996, 16.569], [9.973, 5.771, 17.202], [0.102, 2.356, 17.356], [5.33, 1.419, 16.123], [2.7, 0.523, 17.282], [1.937, 3.188, 17.184], [9.832, 3.965, 16.665], [6.86, 8.742, 15.083], [1.652, 7.942, 15.546], [9.22, 2.186, 18.755], [6.386, 8.821, 19.113], [9.63, 10.431, 14.38], [5.024, 8.008, 15.207], [4.486, 3.851, 16.63], [5.503, 6.651, 16.438], [6.581, 10.472, 15.865], [0.56, 1.011, 13.853], [7.594, 0.054, 17.339], [3.917, 3.661, 20.793], [6.234, 5.418, 18.849], [6.048, 4.81, 16.68], [2.925, 1.717, 14.789], [6.875, 4.816, 14.94], [3.181, 7.196, 14.816], [4.849, 8.733, 13.375], [2.562, 0.164, 12.524], [3.921, 0.255, 20.707], [7.911, 0.713, 14.702]]}, "structure_after_r2SCAN": {"cell_angstrom": [10.5, 10.5, 30.0], "elements": "O O Si Si O O O O O Si O O O Si Si Si O O Si O Si O O Si O Si O Si O O O O O O O Si Si O Si O Si Si Si O O O Si Si O Si O O O O Si O O Si O O O O O O Si O O O O O Si O Hf O O O O Hf Hf Hf O O O O O Hf O Hf O Hf O O O O Hf Hf O O Hf O O O Hf Hf Hf O O O O Hf O O Hf O O Hf Hf O O O O O O O O Hf O Hf O O O O Hf O O O Hf Hf O Hf O O Hf O Ta Nb Nb O O O O O Ta O O Nb Nb O O Ta O O O O Ta O O O O O O O", "tags": "0101110001010011111010110011101101100000001000010100000110111011010100112212122211112121211122221212111212221122211211221221111211121221222112121111111111111111111111111111", "positions_angstrom": [[4.548, 9.423, 6.333], [9.823, 3.408, 9.449], [1.286, 8.733, 8.942], [0.716, 2.611, 9.77], [8.867, 5.311, 19.111], [3.375, 0.367, 10.104], [8.358, 1.677, 8.503], [8.595, 7.397, 7.797], [8.01, 4.345, 7.608], [4.112, 6.363, 10.284], [7.079, 8.586, 5.844], [0.984, 1.536, 10.959], [4.397, 6.359, 8.72], [4.321, 5.8, 7.224], [5.674, 7.91, 12.291], [2.121, 0.544, 14.014], [8.97, 8.632, 10.144], [8.095, 4.913, 12.478], [9.269, 5.776, 11.715], [0.946, 1.65, 8.485], [9.365, 7.33, 9.235], [2.76, 8.645, 8.255], [5.921, 1.252, 9.725], [4.369, 3.928, 11.863], [8.089, 6.135, 5.617], [7.242, 4.876, 6.264], [6.035, 6.51, 13.096], [4.336, 1.604, 9.78], [7.029, 8.648, 11.857], [6.336, 0.711, 5.361], [4.794, 7.647, 10.963], [2.534, 6.264, 10.688], [6.229, 2.314, 7.401], [10.238, 8.95, 15.118], [2.863, 4.341, 12.377], [0.662, 1.818, 6.875], [0.393, 9.435, 6.268], [3.767, 2.085, 8.335], [6.037, 2.273, 5.803], [2.039, 2.406, 6.299], [8.977, 3.139, 8.072], [6.831, 1.205, 8.401], [2.037, 0.273, 11.003], [0.237, 0.528, 5.968], [6.647, 10.227, 7.78], [4.456, 2.57, 5.662], [3.451, 2.866, 6.918], [8.632, 8.62, 11.738], [1.895, 8.942, 5.826], [1.79, 4.931, 11.274], [9.952, 2.892, 6.79], [6.951, 3.549, 5.292], [3.434, 4.455, 7.2], [9.718, 8.455, 5.674], [8.378, 7.651, 6.209], [4.206, 2.55, 11.072], [1.727, 3.848, 10.054], [3.227, 8.516, 6.681], [9.246, 9.852, 12.578], [0.288, 5.168, 11.863], [2.195, 9.705, 14.891], [3.613, 6.975, 6.353], [5.57, 3.898, 12.947], [4.865, 5.035, 10.8], [6.135, 9.835, 6.283], [8.927, 6.024, 10.126], [0.512, 7.299, 9.119], [9.258, 7.258, 12.385], [0.296, 9.447, 7.881], [5.799, 5.492, 6.658], [6.691, 5.03, 13.337], [1.325, 9.448, 10.391], [1.474, 0.177, 23.174], [5.309, 8.931, 22.695], [1.192, 7.124, 20.977], [0.106, 0.181, 24.647], [3.898, 7.177, 20.809], [9.311, 1.927, 24.275], [1.474, 7.177, 23.173], [9.311, 8.926, 24.277], [6.632, 1.836, 19.267], [1.233, 3.793, 20.838], [6.428, 0.079, 21.058], [2.175, 7.803, 17.234], [5.354, 7.18, 24.653], [7.724, 7.184, 19.291], [8.166, 0.177, 24.703], [4.991, 5.463, 20.546], [2.586, 1.927, 22.891], [10.266, 5.437, 20.61], [3.861, 2.121, 18.82], [10.231, 1.034, 16.251], [0.107, 7.18, 24.648], [8.166, 3.678, 24.702], [4.059, 8.926, 24.278], [6.723, 7.177, 23.179], [8.397, 6.774, 17.226], [0.059, 5.433, 22.69], [2.496, 0.096, 19.273], [7.834, 1.928, 22.891], [3.661, 8.926, 19.073], [4.756, 9.456, 16.237], [7.688, 3.621, 19.36], [1.474, 3.677, 23.174], [5.03, 8.909, 20.592], [8.165, 7.176, 24.704], [5.354, 0.179, 24.652], [7.835, 5.428, 22.89], [8.905, 8.855, 19.083], [5.108, 1.942, 20.57], [7.837, 8.927, 22.891], [5.355, 3.679, 24.654], [4.058, 5.427, 24.28], [0.755, 5.831, 18.696], [3.411, 5.459, 19.045], [4.059, 1.926, 24.28], [7.631, 10.492, 19.342], [6.443, 7.073, 20.988], [0.06, 8.932, 22.691], [5.308, 5.432, 22.696], [0.381, 6.457, 15.76], [0.106, 3.679, 24.646], [2.914, 3.678, 24.702], [7.342, 3.698, 17.368], [1.164, 1.845, 19.068], [10.323, 1.929, 20.624], [6.428, 3.769, 20.997], [6.723, 0.176, 23.18], [9.161, 0.274, 20.689], [9.173, 3.612, 20.895], [9.14, 7.141, 20.818], [2.914, 0.177, 24.702], [2.43, 7.299, 19.273], [0.059, 1.932, 22.689], [2.587, 8.928, 22.887], [1.205, 0.242, 21.058], [9.31, 5.427, 24.276], [6.722, 3.678, 23.179], [5.308, 1.933, 22.696], [2.583, 3.659, 19.26], [1.142, 9.042, 19.182], [2.913, 7.177, 24.701], [10.274, 8.949, 20.594], [2.586, 5.428, 22.889], [3.582, 1.995, 16.556], [9.937, 5.79, 17.204], [0.115, 2.361, 17.342], [5.336, 1.42, 16.101], [2.711, 0.527, 17.272], [1.959, 3.184, 17.18], [9.868, 3.977, 16.677], [6.833, 8.712, 15.081], [1.644, 7.966, 15.536], [9.24, 2.186, 18.749], [6.401, 8.834, 19.12], [9.623, 10.46, 14.352], [4.994, 8.004, 15.21], [4.511, 3.844, 16.673], [5.443, 6.655, 16.465], [6.569, 10.459, 15.852], [0.564, 1.033, 13.831], [7.58, 0.021, 17.328], [3.931, 3.657, 20.798], [6.235, 5.434, 18.855], [6.055, 4.83, 16.691], [2.928, 1.737, 14.774], [6.862, 4.841, 14.934], [3.14, 7.193, 14.78], [4.838, 8.731, 13.375], [2.576, 0.171, 12.515], [3.938, 0.269, 20.715], [7.887, 0.703, 14.677]]}, "run_times": ["melt and quench of 2 cells with the learned potential PET-MAD, 64 runs (172 atoms): 2,566 to 5,999 s each on 4 vCPUs (AMD EPYC, Intel Xeon).", "r²SCAN relaxation, 128 runs (172 atoms): 135 to 1,030 s each on 16 vCPUs (AMD EPYC, Intel Xeon).", "HSE06 single point, 4 runs (172 atoms): 442 to 1,088 s each on 16 vCPUs (AMD EPYC, Intel Xeon)."]}